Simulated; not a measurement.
{"material": "amorphous SiO₂/largely crystalline HfO₂ with an oxide layer of 75% Y and 25% Lu", "family": "dipole layers between amorphous silica and largely crystalline hafnia", "design": {"dopant": "Y", "codopant": "Lu", "share": 25}, "added_cations_1e14_per_cm2": {"Lu": 1.81, "Y": 5.44}, "method": "Learned potentials made this structure. NEP89 quenched the two films, and PET-MAD relaxed them, and then, with every mass set to 25 u, melted the middle of the stack at 5000 K, held it at 3200 K for 4.5 ps, cooled it to 1400 K in 9 ps and then to 100 K, and relaxed it. r²SCAN at 500 eV (PAW, Γ point, dipole correction) then relaxed it for up to 12 steps, towards 0.12 eV/Å. Atoms tagged 0 stayed where the potentials put them, and those tagged 2 moved as one body. The undoped stacks' and crystalline oxides' values were calculated beforehand in the DFT code, with the same PAW files. A threshold shift is the vacuum step of a blank, which is the same stack with a layer of HfO₂, less this stack's.", "check_against_measurements": "This method missed its check: for six elements, differences between mean shifts were 0.32 V off, where 0.25 was allowed and predicting no change gives 0.44. That supports a large change's direction, and not its size. The other quantities are unchecked. No measured shift was compared for Lu. Measured with Y alone, in other stacks: −0.14 V for 0.1 nm of its oxide, and −0.22 V for 0.7 nm (Zheng et al., IEEE Transactions on Electron Devices, 2022).", "limits": "There is no silicon channel, gate metal or fixed charge, and the layer was put at the interface by hand. The potentials have no explicit long-range electrostatics. PET-MAD's energies favour large dipoles more than r²SCAN's do, so it probably exaggerates differences between layers. The slab's free faces can set its gap. The melt's height is fixed by an assumed volume for each oxide, which the added thickness mostly repeats.", "note": "This is one small glass. Its step scatters from glass to glass by 0.6 to 1.2 V, depending on the layer, so only the mean of many is a prediction. A state's shares are as the DFT code divides it among the atoms, and another division would give other shares.", "zero_of_the_shifts": "The blank only adds HfO₂ to HfO₂, which should shift nothing, yet its vacuum step lies 0.26 ± 0.05 V from that of the stack with no layer, for an unknown cause. So the zero of these shifts is unsure by about that much, and those from the blank were mostly more negative than the measured ones.", "threshold_shift_of_all_cells_V": {"mean": -0.288, "standard_error": 0.077, "cells": 128, "mean_from_the_stack_with_no_layer": -0.024}, "r2SCAN": {"vacuum_step_hafnia_less_silica_eV": -1.539, "slab_gap_eV": 3.734, "highest_filled_state_shares": {"O": 0.9, "Si": 0.0, "Hf": 0.02, "Y": 0.03, "Lu": 0.04}, "lowest_empty_state_shares": {"O": 0.39, "Si": 0.0, "Hf": 0.6, "Y": 0.01, "Lu": 0.0}, "threshold_shift_V": -0.156, "largest_force_left_eV_per_angstrom": 0.105, "dopants": {"Lu": {"effective_coordination_number": 4.85, "oxygen_bond_angstrom": 2.179, "share_of_its_oxygens_on_Si": 0.4, "share_of_its_oxygens_on_Hf": 0.5}, "Y": {"effective_coordination_number": 5.0, "oxygen_bond_angstrom": 2.239, "share_of_its_oxygens_on_Si": 0.38, "share_of_its_oxygens_on_Hf": 0.54}}, "Si_O_Si_bridges": 43, "oxygens_on_one_Si": 10, "O_O_bonds": 0}, "structure_from_the_learned_potentials": {"cell_angstrom": [10.5, 10.5, 29.0], "elements": "O O O O O Si Si O O O O O O O Si O O Si O O O Si Si Si Si O O Si O O O Si O Si O O O O O O O Si O O O Si O Si O O Si Si O O Si O Si O O Si Si O O O Si O Si O O Si O Si O O O O Hf Hf O Hf Hf O O O O O O O O Hf O O Hf Hf O Hf O Hf Hf O O O Hf O Hf Hf O Hf O Hf O O O O Hf O Hf Hf O Hf O Hf O Hf O O O O O O O O O O O O O O O Hf Hf Hf O O Y O O O Y Y Lu O O O Y Y O Y O O Lu O O O", "tags": "00010000110000011110000101110100111110010010011010111110110100111001111021121221221111122221212221111121122211212212122211121112221211222121211211111111111111111111", "positions_angstrom": [[8.595, 2.858, 5.137], [7.49, 2.323, 7.447], [4.572, 2.184, 7.731], [4.057, 7.069, 12.677], [8.938, 7.068, 8.388], [7.246, 3.088, 6.038], [4.482, 1.883, 6.142], [7.182, 4.684, 6.32], [7.899, 3.072, 11.6], [4.8, 0.099, 9.35], [0.291, 10.341, 7.801], [3.583, 8.041, 5.685], [9.866, 8.601, 6.095], [5.073, 6.066, 6.249], [10.054, 2.414, 5.739], [9.922, 4.564, 11.567], [3.561, 4.763, 9.709], [4.838, 1.692, 9.246], [4.133, 2.611, 14.612], [5.875, 2.416, 5.458], [7.478, 7.368, 6.287], [3.532, 6.531, 6.289], [8.811, 2.454, 8.369], [4.295, 8.471, 11.926], [6.568, 6.095, 6.824], [8.812, 3.79, 9.247], [0.055, 0.067, 12.493], [5.07, 3.324, 13.501], [2.935, 6.519, 7.81], [3.688, 2.185, 10.336], [10.207, 0.818, 5.401], [3.209, 9.513, 6.272], [4.192, 3.972, 12.244], [10.054, 9.148, 11.716], [0.597, 8.009, 11.913], [1.647, 0.878, 14.191], [9.007, 1.16, 9.287], [2.65, 5.409, 5.475], [6.499, 6.269, 8.444], [6.17, 2.276, 9.945], [4.184, 0.282, 5.897], [2.167, 3.931, 6.016], [1.169, 5.572, 9.829], [8.343, 9.506, 7.914], [10.048, 2.59, 7.349], [7.657, 6.842, 9.44], [1.796, 3.45, 11.264], [9.527, 10.202, 8.811], [7.846, 5.732, 10.612], [0.786, 3.398, 5.313], [3.388, 3.696, 10.902], [0.26, 0.031, 14.19], [9.874, 9.426, 10.141], [4.026, 8.384, 10.316], [0.967, 4.919, 11.365], [2.064, 4.099, 7.651], [3.468, 9.629, 9.413], [3.266, 9.54, 12.591], [1.741, 9.798, 5.677], [8.577, 4.282, 10.758], [8.673, 8.107, 7.119], [3.147, 9.31, 7.875], [2.233, 10.354, 10.109], [5.878, 8.782, 12.32], [7.209, 9.202, 11.483], [3.262, 2.797, 5.612], [2.335, 5.307, 8.721], [7.224, 8.245, 10.155], [7.203, 0.323, 11.3], [6.793, 1.895, 11.415], [8.557, 8.879, 12.316], [0.245, 10.005, 6.211], [3.975, 2.786, 23.796], [5.175, 2.802, 20.192], [7.463, 5.001, 18.868], [1.534, 2.785, 23.857], [9.05, 0.986, 19.672], [2.683, 4.534, 23.431], [9.183, 8.034, 21.843], [9.411, 2.248, 16.465], [0.095, 6.284, 22.333], [9.224, 9.79, 23.793], [4.724, 6.307, 20.023], [2.214, 4.612, 18.406], [5.071, 4.342, 18.141], [2.62, 9.948, 19.934], [7.732, 7.15, 14.514], [9.223, 2.789, 23.795], [6.782, 2.787, 23.85], [2.682, 1.034, 23.43], [6.463, 1.037, 22.032], [2.282, 9.771, 16.54], [7.929, 4.536, 23.424], [3.802, 4.39, 19.674], [1.534, 9.783, 23.856], [0.096, 2.786, 22.327], [9.186, 1.043, 21.839], [1.294, 2.776, 18.601], [1.27, 9.864, 18.378], [6.084, 6.068, 16.269], [1.314, 2.735, 16.471], [4.542, 8.338, 15.217], [2.682, 8.033, 23.433], [7.902, 1.012, 17.896], [9.152, 4.441, 19.699], [5.345, 6.287, 22.323], [6.459, 4.537, 22.033], [7.93, 8.036, 23.425], [9.726, 3.688, 15.168], [3.887, 1.106, 19.708], [3.935, 1.037, 21.845], [7.936, 9.806, 19.932], [6.783, 6.287, 23.848], [3.976, 9.789, 23.802], [9.177, 8.169, 19.564], [3.934, 8.04, 21.846], [3.731, 8.229, 19.776], [7.932, 1.037, 23.422], [1.211, 1.036, 22.041], [0.098, 9.784, 22.326], [9.966, 6.303, 20.075], [6.539, 2.822, 18.339], [2.668, 2.727, 20.116], [5.345, 2.786, 22.324], [9.602, 6.175, 16.256], [10.436, 2.763, 20.229], [7.911, 2.693, 19.835], [1.209, 4.537, 22.045], [1.536, 6.284, 23.863], [3.978, 6.287, 23.799], [10.463, 9.784, 20.167], [6.784, 9.787, 23.851], [7.556, 3.188, 16.618], [2.23, 7.908, 18.501], [9.18, 4.542, 21.84], [3.932, 4.54, 21.843], [9.224, 6.286, 23.804], [5.118, 9.784, 20.142], [1.211, 8.031, 22.044], [3.212, 8.027, 16.562], [5.344, 9.787, 22.327], [6.09, 6.273, 18.151], [2.562, 1.194, 18.12], [6.461, 8.038, 22.034], [2.244, 0.849, 11.93], [6.04, 4.543, 13.967], [2.127, 6.671, 15.607], [10.027, 3.832, 17.959], [9.196, 8.128, 15.775], [0.832, 4.963, 16.287], [5.676, 6.885, 14.226], [7.553, 7.763, 18.328], [10.093, 8.738, 17.851], [0.352, 8.949, 14.54], [1.967, 7.518, 13.449], [6.474, 9.817, 18.367], [1.543, 5.602, 12.66], [7.94, 4.978, 15.258], [4.823, 8.084, 18.03], [9.62, 0.657, 15.166], [2.853, 1.44, 15.848], [10.474, 1.089, 18.149], [5.239, 1.206, 18.133], [5.826, 2.065, 12.699]]}, "structure_after_r2SCAN": {"cell_angstrom": [10.5, 10.5, 29.0], "elements": "O O O O O Si Si O O O O O O O Si O O Si O O O Si Si Si Si O O Si O O O Si O Si O O O O O O O Si O O O Si O Si O O Si Si O O Si O Si O O Si Si O O O Si O Si O O Si O Si O O O O Hf Hf O Hf Hf O O O O O O O O Hf O O Hf Hf O Hf O Hf Hf O O O Hf O Hf Hf O Hf O Hf O O O O Hf O Hf Hf O Hf O Hf O Hf O O O O O O O O O O O O O O O Hf Hf Hf O O Y O O O Y Y Lu O O O Y Y O Y O O Lu O O O", "tags": "00010000110000011110000101110100111110010010011010111110110100111001111021121221221111122221212221111121122211212212122211121112221211222121211211111111111111111111", "positions_angstrom": [[8.595, 2.858, 5.137], [7.49, 2.323, 7.447], [4.572, 2.184, 7.731], [4.137, 7.018, 12.588], [8.938, 7.068, 8.388], [7.246, 3.088, 6.038], [4.482, 1.883, 6.142], [7.182, 4.684, 6.32], [7.933, 3.048, 11.574], [4.842, 0.076, 9.33], [0.291, 10.341, 7.801], [3.583, 8.041, 5.685], [9.866, 8.601, 6.095], [5.073, 6.066, 6.249], [10.054, 2.414, 5.739], [9.944, 4.541, 11.563], [3.581, 4.755, 9.676], [4.875, 1.667, 9.223], [4.215, 2.616, 14.531], [5.875, 2.416, 5.458], [7.478, 7.368, 6.287], [3.532, 6.531, 6.289], [8.811, 2.454, 8.369], [4.384, 8.436, 11.874], [6.568, 6.095, 6.824], [8.823, 3.798, 9.233], [0.15, -0.021, 12.435], [5.146, 3.297, 13.406], [2.935, 6.519, 7.81], [3.724, 2.164, 10.301], [10.207, 0.818, 5.401], [3.209, 9.513, 6.272], [4.241, 3.942, 12.18], [10.129, 9.07, 11.664], [0.657, 7.912, 11.828], [1.747, 0.787, 14.117], [9.02, 1.163, 9.294], [2.65, 5.409, 5.475], [6.499, 6.269, 8.444], [6.218, 2.241, 9.905], [4.184, 0.282, 5.897], [2.167, 3.931, 6.016], [1.194, 5.568, 9.854], [8.343, 9.506, 7.914], [10.048, 2.59, 7.349], [7.666, 6.825, 9.433], [1.828, 3.428, 11.221], [9.527, 10.202, 8.811], [7.862, 5.719, 10.611], [0.786, 3.398, 5.313], [3.415, 3.677, 10.852], [0.364, -0.064, 14.12], [9.903, 9.392, 10.107], [4.108, 8.352, 10.267], [0.993, 4.885, 11.377], [2.064, 4.099, 7.651], [3.514, 9.602, 9.4], [3.368, 9.517, 12.533], [1.741, 9.798, 5.677], [8.601, 4.274, 10.748], [8.673, 8.107, 7.119], [3.147, 9.31, 7.875], [2.275, 10.306, 10.108], [5.959, 8.746, 12.296], [7.288, 9.178, 11.464], [3.262, 2.797, 5.612], [2.335, 5.307, 8.721], [7.257, 8.231, 10.137], [7.28, 0.294, 11.27], [6.848, 1.855, 11.368], [8.634, 8.842, 12.289], [0.245, 10.005, 6.211], [4.198, 2.742, 23.626], [5.399, 2.764, 20.023], [7.685, 4.969, 18.71], [1.757, 2.741, 23.687], [9.264, 0.942, 19.513], [2.906, 4.491, 23.261], [9.406, 7.99, 21.672], [9.587, 2.186, 16.333], [0.318, 6.24, 22.162], [9.447, 9.746, 23.623], [4.963, 6.262, 19.863], [2.441, 4.554, 18.231], [5.287, 4.303, 17.976], [2.85, 9.907, 19.777], [7.906, 7.038, 14.325], [9.446, 2.745, 23.625], [7.005, 2.743, 23.68], [2.905, 0.99, 23.26], [6.686, 0.993, 21.862], [2.485, 9.69, 16.399], [8.152, 4.492, 23.254], [4.018, 4.349, 19.504], [1.757, 9.739, 23.685], [0.32, 2.742, 22.156], [9.409, 0.999, 21.669], [1.508, 2.744, 18.44], [1.483, 9.809, 18.24], [6.293, 6.014, 16.115], [1.474, 2.65, 16.311], [4.717, 8.291, 15.092], [2.905, 7.989, 23.262], [8.117, 0.983, 17.747], [9.373, 4.402, 19.522], [5.568, 6.243, 22.152], [6.682, 4.493, 21.863], [8.153, 7.992, 23.254], [9.894, 3.568, 14.973], [4.105, 1.064, 19.542], [4.158, 0.993, 21.675], [8.158, 9.752, 19.752], [7.006, 6.243, 23.678], [4.199, 9.745, 23.632], [9.399, 8.118, 19.388], [4.157, 7.997, 21.675], [3.97, 8.19, 19.618], [8.155, 0.993, 23.252], [1.434, 0.992, 21.871], [0.321, 9.74, 22.156], [10.184, 6.259, 19.911], [6.753, 2.784, 18.194], [2.892, 2.683, 19.952], [5.568, 2.742, 22.153], [9.784, 6.061, 16.052], [10.661, 2.725, 20.058], [8.136, 2.656, 19.678], [1.432, 4.493, 21.875], [1.759, 6.24, 23.693], [4.201, 6.243, 23.629], [10.686, 9.728, 20.002], [7.006, 9.743, 23.68], [7.748, 3.155, 16.471], [2.453, 7.855, 18.376], [9.403, 4.498, 21.67], [4.155, 4.497, 21.672], [9.447, 6.242, 23.634], [5.35, 9.743, 19.974], [1.434, 7.987, 21.874], [3.404, 7.944, 16.436], [5.567, 9.744, 22.157], [6.306, 6.226, 17.985], [2.77, 1.148, 17.967], [6.684, 7.994, 21.863], [2.317, 0.832, 11.892], [6.146, 4.498, 13.827], [2.33, 6.595, 15.478], [10.238, 3.787, 17.779], [9.296, 8.007, 15.683], [1.019, 4.85, 16.012], [5.835, 6.824, 14.094], [7.799, 7.722, 18.098], [10.328, 8.662, 17.696], [0.471, 8.858, 14.472], [2.059, 7.454, 13.37], [6.696, 9.772, 18.188], [1.56, 5.505, 12.713], [8.12, 4.88, 15.051], [5.054, 8.036, 17.87], [9.721, 0.566, 15.072], [3.013, 1.343, 15.734], [10.685, 1.029, 17.999], [5.458, 1.161, 17.973], [5.861, 2.004, 12.636]]}, "run_times": ["melt and quench of 2 cells with the learned potential PET-MAD, 64 runs (164 atoms): 2,551 to 5,134 s each on 4 vCPUs (AMD EPYC, Intel Xeon).", "r²SCAN relaxation, 128 runs (164 atoms): 140 to 786 s each on 16 vCPUs (AMD EPYC, Intel Xeon).", "HSE06 single point, 4 runs (164 atoms): 558 to 772 s each on 16 vCPUs (AMD EPYC)."]}